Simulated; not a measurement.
{"formula": "PdCr6S8", "space_group": "R-3", "property": "relaxed structure and formation energy", "method": {"name": "r²SCAN", "program": "dft", "known_error": "On compounds other than oxides and halides in our tests, it missed measured formation enthalpies by 0.06 eV per atom and volumes by 1.6% on average. Its competing phases and elements may have used any of our builds. Put on one zero, their energies agreed within 0.13 meV per atom in nine of ten, but about one magnetic run in fifty ended in another state."}, "notes": ["A learned potential took the relaxation's first steps, and DFT finished it. No distortion of lower symmetry was looked for, except any that an order of spins or orbitals brings, so the crystal may be unstable against one.", "The hull is built from a list of measured and predicted phases of these elements, in the same method. Most of those were relaxed by a learned potential and then loosely by DFT, which in a few left the potential's cell as it was.", "In our tests the cohesive energies of 22 transition metals missed by 0.4 eV per atom on average, and a compound carries its elements' errors in proportion.", "A label such as S1 counts that element's sites, in the structure's order.", "Our list of phases has no other structure of this formula, so none was compared.", "r²SCAN can choose the wrong magnetic order, or give one to a crystal that really has none."], "caution": "Some of these results are doubtful; see the notes after them.", "structure": {"cell": {"a": 9.531, "c": 10.254}, "sites": [["Pd", "3a", 0, 0, 0], ["Cr", "18f", 0.0167, 0.1865, 0.3801], ["S", "6c", 0, 0, 0.224], ["S", "18f", 0.0369, 0.4018, 0.2598]], "relaxed_in": "r²SCAN", "before_relaxation": {"source": "a calculated one from the Alexandria database", "space_group": "R-3", "cell": {"a": 8.8, "c": 10.218}, "sites": [["Pd", "3a", 0, 0, 0], ["Cr", "18f", 0.0168, 0.1771, 0.3924], ["S", "6c", 0, 0, 0.2265], ["S", "18f", 0.0176, 0.3844, 0.253]]}}, "values": {"formation_energy_eV_per_atom": -0.805, "energy_above_hull_meV_per_atom": 149, "cohesive_energy_eV_per_atom": 4.05, "band_gap_eV": 0.13, "gap_is_direct": false, "least_direct_gap_eV": 0.46, "density_g_per_cm3": 4.17, "volume_Å3_per_atom": 17.93, "magnetic_order": "antiferromagnetic", "kind_of_order_is_decided_in_this_method": true, "net_moment_μB_per_formula_unit": 0.0, "dimensions_of_bonding": 3, "is_polar": false, "nearest_neighbours_Å": {"Pd–S": 2.3, "Cr–S": 2.32}, "neighbours": {"Pd": "8 S (2 at 2.30 and 6 at 3.34 Å, the nearest two 180° apart)", "Cr": "5 S (1 at 2.32, 2 at 2.34 and 2 at 2.40 Å) and 5 Cr (2 at 2.95 and 3 at 2.99 Å) [CrS₅ square pyramid]", "S1": "1 Pd at 2.30 Å and 3 Cr at 2.34 Å", "S2": "4 Cr (1 at 2.32, 1 at 2.34 and 2 at 2.40 Å) and 1 Pd at 3.34 Å"}, "lowest_mixture_of_other_formulas": [{"formula": "Cr3S4", "space_group": "C2/m", "share_of_atoms": 0.467, "formation_energy_eV_per_atom": -1.019, "structure_is_from": "the Materials Project"}, {"formula": "Cr2S3", "space_group": "R-3", "share_of_atoms": 0.444, "formation_energy_eV_per_atom": -1.044, "structure_is_from": "the Materials Project"}, {"formula": "CrPd3", "space_group": "Pm-3m", "share_of_atoms": 0.089, "formation_energy_eV_per_atom": -0.161, "structure_is_from": "the Materials Project"}], "energy_above_that_mixture_meV_per_atom": 149}, "notes_on_the_results": {"notes": ["Through its 8 S, Pd shares edges with 6 Cr, and corners with 18 Cr. Through its 5 S, Cr shares edges with 1 Pd and 5 Cr, and corners with 3 Pd and 4 Cr (Cr–S–Cr 130 to 136°).", "The formation energy is relative to fcc Pd (ferromagnetic in r²SCAN, unlike the real metal; the moments lower that metal by about 10 meV per Pd atom), antiferromagnetic bcc Cr and orthorhombic S₈.", "The band gap is indirect, from Γ to a point near k = (0, 0, 1.25). The least direct gap lies at a point near k = (0, 0, 0.08). Here k is in the reciprocal axes of the conventional cell.", "Calculated moments can open a gap as narrow as this crystal's in one that is really a metal, as r²SCAN's do in TaSe₂, though a real gap may also be wider."]}, "run_times": {"relaxation_and_ground_state": ["The learned potential PET-OMat, first guess at the structure, which DFT may not use (15 atoms): 9 s on 4 vCPUs (AMD EPYC).", "r²SCAN single point, 2 runs (15 atoms): 16 s (196 k-points, light settings) and 28 s (54 k-points, spin-polarised) on 4 vCPUs (AMD EPYC).", "r²SCAN single point, 37 runs: from 6 s (15 atoms, 256 k-points, light settings) to 2.5 min (30 atoms, 210 k-points, spin-polarised) on 16 vCPUs (AMD EPYC), summing to 18 min.", "r²SCAN relaxation, 16 runs: from 11 s (15 atoms, 81 k-points, spin-polarised, 2 steps) to 4.1 min (30 atoms, 90 k-points, spin-polarised, 11 steps) on 16 vCPUs (AMD EPYC), summing to 22 min.", "r²SCAN single point with band energies, 3 runs (15 atoms, 160 k-points, spin-polarised): from 15 s (bands at 7 k-points) to 41 s (bands at 79 k-points) on 16 vCPUs (AMD EPYC), summing to 77 s.", "Together these used 11 vCPU-hours."]}}